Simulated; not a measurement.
{"formula": "Y2FeAlO6", "space_group": "P2_1/c", "property": "lattice thermal conductivity", "of": {"temperature_K": 600}, "method": {"name": "the phonons' Boltzmann equation with three-phonon, four-phonon and isotope scattering but none by spins, and wave-like tunnelling between branches, on forces from r²SCAN+U", "program": "The DFT code, phono3py 4.13 and FourPhonon 1.3, with our own scripts for the force constants", "known_error": "In our test of r²SCAN near 300 K on 7 crystals with such strongly damped phonons, it was typically a factor of 1.4 from the measured value, and mostly too low. None of those was a metal or a magnet, or held hydrogen."}, "notes": ["The crystal is taken as perfectly ordered, and any mixing of its elements on one kind of site, as in a solid solution, would usually lower the conductivity, and greatly if their masses differ widely.", "The conductivity is a mean over directions, for the perfect lattice as it is at 0 K, whether or not that survives to this temperature.", "The force constants were fitted to the forces in 36 randomly displaced supercells, with Born charges found by perturbation theory with PBEsol+U, on the crystal as relaxed in that, with a U of 3.5 eV on Fe.", "The strongest bonds set the cubic forces' share, which says little of a loosely held atom.", "The carriers' medians are weighted by the heat that each mode carries, and that of the free path needn't be the product of the other two. These medians follow whichever modes still carry the heat, so more scattering can raise them.", "Branches are counted from the lowest at each wavevector.", "The phonons' mesh has 315 wavevectors, and a listed mode's share of the heat is that of all its equivalent wavevectors together. The modes nearest Γ also stand for the longer waves that the mesh misses, so their shares, and those of the lowest frequencies, depend on the mesh.", "Tunnelling between branches is in the conductivity, and is left out of the shares of the heat and of the medians.", "The heat capacity and the diffusivity too are the vibrations' alone.", "Wavevectors q are in the reciprocal axes of the conventional cell.", "The remaining notes are on the crystal's structure and ground state.", "In our tests on oxides, the gap in r²SCAN with a U missed measured ones by 0.5 eV on average, and was about as often too wide as too narrow.", "r²SCAN+U can choose the wrong magnetic order, or give one to a crystal that really has none."], "caution": "Some of these results are doubtful; see the notes after them.", "values": {"conductivity_W_per_m_K": 3.8, "conductivity_by_axis_W_per_m_K": {"a": 3.9, "b": 3.5, "c": 4.0}, "principal_conductivities_W_per_m_K": [3.5, 3.9, 4.1], "isotopically_pure_conductivity_W_per_m_K": 3.8, "conductivity_in_100_nm_grains_W_per_m_K": 3.1, "conductivity_by_axis_within_one_100_nm_grain_W_per_m_K": {"a": 3.0, "b": 2.9, "c": 3.2}, "frequency_below_which_heat_is_carried_in_100_nm_grains_cm-1": {"50%": 90, "90%": 312}, "percent_of_heat_by_the_lowest_three_branches_in_100_nm_grains": 70, "lattice_thermal_diffusivity_mm2_per_s": 1.1, "isochoric_heat_capacity_MJ_per_m3_K": 3.56, "heat_carriers": {"median_free_path_nm": 25, "median_speed_km_per_s": 4.0, "median_lifetime_ps": 5.0, "percent_of_heat_capacity_that_carries_half_the_heat": 0.38}, "frequency_below_which_heat_is_carried_cm-1": {"50%": 74, "90%": 245}, "percent_of_heat_by_frequency_cm-1": {"0 to 50": 18, "50 to 100": 53, "100 to 150": 11, "150 to 200": 4, "200 to 250": 4, "250 to 300": 2, "300 to 350": 2, "350 to 400": 1, "400 to 450": 1, "over 450": 4}, "percent_of_heat_by_branch": {"1": 23, "2": 27, "3": 28, "4": 2, "5": 1, "6": 1, "7 to 60": 19}, "modes_that_carry_the_most_heat": [{"branch": 3, "at": "q = (1/9, 0, −1/5)", "equivalent_wavevectors": 2, "frequency_cm-1": 63, "speed_km_per_s": 7.5, "lifetime_ps": 13, "percent_of_heat": 4.8}, {"branch": 3, "at": "q = (1/9, 0, 0)", "equivalent_wavevectors": 2, "frequency_cm-1": 68, "speed_km_per_s": 7.5, "lifetime_ps": 11, "percent_of_heat": 4.5}, {"branch": 3, "at": "q = (0, 1/7, 0)", "equivalent_wavevectors": 2, "frequency_cm-1": 65, "speed_km_per_s": 6.9, "lifetime_ps": 9.3, "percent_of_heat": 3.5}, {"branch": 2, "at": "q = (0, 1/7, 0)", "equivalent_wavevectors": 2, "frequency_cm-1": 44, "speed_km_per_s": 4.9, "lifetime_ps": 16, "percent_of_heat": 3.0}, {"branch": 3, "at": "q = (0, 1/7, 1/5)", "equivalent_wavevectors": 4, "frequency_cm-1": 98, "speed_km_per_s": 7.1, "lifetime_ps": 4.5, "percent_of_heat": 2.8}, {"branch": 3, "at": "q = (1/9, 1/7, −1/5)", "equivalent_wavevectors": 4, "frequency_cm-1": 91, "speed_km_per_s": 7.1, "lifetime_ps": 4.2, "percent_of_heat": 2.6}, {"branch": 3, "at": "q = (0, 0, 1/5)", "equivalent_wavevectors": 2, "frequency_cm-1": 67, "speed_km_per_s": 7.1, "lifetime_ps": 7.0, "percent_of_heat": 2.5}, {"branch": 3, "at": "q = (1/9, 1/7, 0)", "equivalent_wavevectors": 4, "frequency_cm-1": 93, "speed_km_per_s": 7.0, "lifetime_ps": 4.1, "percent_of_heat": 2.5}], "heat_capacity_weighted_anharmonic_linewidth_percent_of_frequency": 4.2, "cubic_forces_at_classical_thermal_displacements_percent_of_harmonic": 18, "four_phonon_percent_of_heat_carrying_phonons_scattering": 9, "tunnelling_percent_of_conductivity": 20}, "structure": {"cell": {"a": 5.236, "b": 5.484, "c": 9.151, "beta": 124.89}, "sites": [["Y", "4e", 0.2339, 0.0634, 0.7498], ["Fe", "2a", 0, 0, 0], ["Al", "2d", 0.5, 0, 0.5], ["O", "4e", 0.1544, 0.1923, 0.4491], ["O", "4e", 0.2566, 0.7065, 0.4466], ["O", "4e", 0.3578, 0.0323, 0.2576]], "relaxed_in": "r²SCAN+U (U = 2.5 eV on Fe)", "starting_structure": "a guess, made by putting other elements into another crystal's structure, and relaxing or resizing it with learned potentials"}, "ground_state": {"method": "r²SCAN+U", "program": "dft", "energy_above_hull_meV_per_atom": 16, "magnetic_order": "antiferromagnetic"}, "notes_on_the_results": {"notes": ["The direction of the lowest principal value lies along b.", "The forces are those of the antiferromagnetic state that was calculated, at 0 K. Its spins then have less symmetry than the crystal, so the fit averages the force constants over their domains, and misses the harmonic forces by 0.2%. Heat that the spins carry is left out, and so is their scattering of phonons. That scattering would lower the lattice's part, above all where the spins are disordered. In our test at 300 K, MnF₂, MnO and MnTe, and NiO and Fe₂O₃ with a U, came out at 0.7 to 1.4 times their measured conductivities, but Cr₂O₃ at 3.4 times.", "The conductivity would be 8% higher without four-phonon scattering, and unchanged in the relaxation-time approximation.", "Our own correction for the longest sound waves, which phono3py's mesh samples poorly, gives 16% of the conductivity.", "The grains' walls are taken to scatter every phonon. The conductivity in grains includes 0.77 W/(m K) of tunnelling, which was calculated again with the walls' scattering added to the modes' widths. The values by axis within one grain include tunnelling.", "Tunnelling isn't calculated again for the mean values without four-phonon scattering and with one isotope of each element, but is held at 0.77 W/(m K).", "By the fitted force constants, the lowest optical mode at Γ is 119 cm⁻¹, with 78% of its kinetic energy on Y and 13% on O; and the lowest mode of the waves that double the cell, at q = (0, 0, 1/2), is 92 cm⁻¹, moving the atoms mostly along a, with 58% of its kinetic energy on Y, 22% on O and 15% on Fe. A mode can be low because its atoms are heavy, so these shares needn't show which atom is held most loosely.", "At 600 K its phonons are strongly damped. Heat then also shifts their frequencies, which is left out, and can change the value by a third or more.", "A separate calculation of its harmonic spectrum, by frozen waves, found no imaginary mode at its own wavevectors."]}, "run_times": {"this_property": ["Drawing of randomly displaced supercells: 2 s on 4 vCPUs (AMD EPYC).", "r²SCAN+U single point, 40 runs (spin-polarised): from 27 s (120 atoms, 4 k-points) to 84 s (200 atoms, 4 k-points) on 16 vCPUs (AMD EPYC), summing to 30 min.", "PBEsol+U single point, 2 runs (40 atoms, spin-polarised): 12 s (24 k-points) and 30 s (96 k-points) on 16 vCPUs (AMD EPYC).", "PBEsol+U relaxation (40 atoms, 24 k-points, spin-polarised, 5 steps): 18 s on 16 vCPUs (AMD EPYC).", "PBEsol+U single point with band energies, 2 runs (40 atoms, 96 k-points, spin-polarised): 28 s (bands at 7 k-points) and 57 s (bands at 68 k-points) on 16 vCPUs (AMD EPYC).", "PBEsol+U DFPT permittivity and Born charges with their ground state (40 atoms, 36 k-points, further k-points of its own for the field's response, spin-polarised): 1.9 min on 16 vCPUs (AMD EPYC).", "phono3py and FourPhonon, phonon Boltzmann transport with three-phonon scattering and randomly sampled four-phonon processes, after a fit of force constants to given forces (20 atoms, 315 three-phonon q-points): 4.9 min on 16 vCPUs (Intel Xeon).", "Together these used 11 vCPU-hours."]}}